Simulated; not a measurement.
{"formula": "Ca2MnPd9", "space_group": "P4/mmm", "property": "plasma frequency and Fermi velocity", "method": {"name": "r²SCAN", "program": "The DFT code and BoltzTraP2 26.3.1", "known_error": "In our tests on 28 metals, its plasma frequencies missed the measured ones by 13% in the median and were mostly too high, most of all in the magnets Fe and FeSn, at 1.7 and 2.6 times the measured."}, "notes": ["BoltzTraP2 interpolated the bands from 1734 irreducible k-points. The sums over the Fermi surface are at 300 K, without spin–orbit coupling. The plasma frequency is Drude's, unscreened. All electrons are taken to have one mean free path λ, which isn't calculated. Correlations that make electrons heavier are left out.", "These are the figures of the magnetic order that is given, and can change much with that order.", "The remaining notes are on the crystal's structure and ground state.", "r²SCAN can give a metal moments that are too large, or that the real one lacks, and can choose the wrong order."], "structure": {"cell": {"a": 4.035, "c": 12.049}, "sites": [["Ca", "2g", 0, 0, 0.3281], ["Mn", "1a", 0, 0, 0], ["Pd", "1c", 0.5, 0.5, 0], ["Pd", "2e", 0, 0.5, 0.5], ["Pd", "2h", 0.5, 0.5, 0.3271], ["Pd", "4i", 0, 0.5, 0.1526]], "relaxed_in": "r²SCAN", "starting_structure": "a calculated one from the Alexandria database"}, "values": {"plasma_frequency_eV": 3.99, "rms_fermi_velocity_1e5_m_per_s": 3.64, "resistivity_times_mean_free_path_1e-16_ohm_m2": 14.1, "lowest_plasma_frequency_eV": 3.43, "highest_plasma_frequency_eV": 4.24, "resistivity_times_mean_free_path_along_best_axis_1e-16_ohm_m2": 12.7, "resistivity_times_mean_free_path_along_worst_axis_1e-16_ohm_m2": 18.2, "spin_polarisation_of_current_percent": 5}, "ground_state": {"method": "r²SCAN", "program": "dft", "energy_above_hull_meV_per_atom": 44, "magnetic_order": "ferromagnetic"}, "notes_on_the_results": {"notes": ["The plasma frequency is 4.24 eV in the ab plane and 3.43 along c, with a root mean square of 3.99.", "The resistivity times λ is 12.7 × 10⁻¹⁶ Ω m² in the ab plane and 18.2 along c, with a harmonic mean of 14.1.", "The mean plasma frequency is 2.89 eV for the majority spin and 2.75 eV for the minority spin, which add in squares. In these sums the two spins have 0.29 and 0.46 states per eV and atom, with root-mean-square velocities of 4.21 and 3.22 × 10⁵ m/s. With one relaxation time, the current's spin polarisation is 5%, in favour of the majority spin."]}, "run_times": {"this_property": ["r²SCAN single point with band energies, 14 runs (12 atoms, 512 k-points, spin-polarised): from 17 s (bands at 50 k-points) to 63 s (bands at 338 k-points) on 16 vCPUs, summing to 8.4 min.", "BoltzTraP2, band interpolation and Boltzmann transport, 5 runs (12 atoms): from 9 s (18 bands, 50 irreducible k-points) to 42 s (20 bands, 1,734 irreducible k-points) on 4 vCPUs (AMD EPYC), summing to 93 s.", "Together these used 2.3 vCPU-hours."]}}